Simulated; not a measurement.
{"formula": "FeCo", "space_group": "Pm-3m", "property": "dilute substitutional solute", "of": {"solute": "V"}, "method": {"name": "r²SCAN supercell, relaxed in a fixed cell and corrected for its strain", "program": "dft", "known_error": "In pure non-magnetic metals, plain r²SCAN missed 22 measured heats of solution by 0.13 eV on average and up to 0.5, 32 changes of volume by 0.6 Å³ and up to 3.8, with transition metals' the worst, and 18 bindings with a vacancy by 0.07 eV and up to 0.2, and all three heats at saturation were 0.3 to 0.7 eV too high; no compound was checked; no magnet was checked in this functional."}, "notes": ["Those differ slightly, which adds to the error of any difference between the runs, and can by itself fail a check.", "One atom of V took the place of one of Fe or Co in a ferromagnetic supercell of 64 atoms that repeats every 9.8 Å, and the atoms were relaxed in the fixed cell. Each of two unlike sites was calculated.", "No site between the atoms was calculated. Each relaxation kept its starting symmetry, so a lower form with less would have been missed. Zero-point motion and the entropy of vibrations are left out.", "The remaining notes are on the crystal's structure and ground state.", "r²SCAN can give a metal moments that are too large, or that the real one lacks, and can choose the wrong order."], "values": {"replaces": "Fe", "heat_of_solution_from_its_element_eV": 0.09, "chemical_potential_of_the_replaced_atom_for_that_heat_from_its_element_eV": -0.43, "replaces_at_saturation": "Co", "heat_of_solution_at_saturation_eV": 0.26, "change_of_volume_Å3_per_solute_atom": 0.6}, "structure": {"cell": {"a": 2.838}, "sites": [["Fe", "1a", 0, 0, 0], ["Co", "1b", 0.5, 0.5, 0.5]], "relaxed_in": "r²SCAN", "starting_structure": "a measured one from the Crystallography Open Database"}, "ground_state": {"method": "r²SCAN", "program": "dft", "energy_above_hull_meV_per_atom": 0, "magnetic_order": "ferromagnetic"}, "notes_on_the_results": {"notes": ["Its heat of solution on Fe is 0.09 eV, counted from bcc V (space group Im-3m). That is for the growth of the host that favours the solute most, with a chemical potential, counted from the element at 0 K, of −0.43 eV for Fe, in equilibrium with solid Fe₃Co₄ from Alexandria. It would be 0.13 eV on Co, in the growth that favours each. At saturation the heat on Co is 0.26 eV, with chemical potentials, counted from the elements at 0 K, of −0.11 eV for V and −0.30 eV for Co, in equilibrium with solid V₃Co from the Materials Project and solid VFe₂ (structure by analogy). The higher that is, the less dissolves.", "Relaxing moves the nearest atoms: 8 Co by 0.01 Å outwards on average; 6 Fe by under 0.01 Å on average. By the cell's stress and the host's bulk modulus, each atom of V would swell the crystal by 0.6 Å³, or 5% of a mean atom's volume. The V has next to no moment. It changes the crystal's net moment by −3.78 μB."]}, "run_times": {"this_property": ["Choice of a supercell: 4 s on 16 vCPUs (AMD EPYC).", "r²SCAN single point, 3 runs (2 atoms, 6,912 k-points, spin-polarised): 5 to 9 s each on 4 vCPUs (AMD EPYC), summing to 22 s.", "r²SCAN single point, 5 runs (64 atoms, spin-polarised): from 30 s (3×3×3 k-mesh) to 2.1 min (6×6×6 k-mesh) on 16 vCPUs (AMD EPYC), summing to 5.8 min.", "r²SCAN relaxation in a fixed cell, 4 runs (64 atoms, 3×3×3 k-mesh, spin-polarised): from 33 s (3 steps) to 47 s (4 steps) on 16 vCPUs (AMD EPYC), summing to 2.7 min.", "r²SCAN single point (64 atoms, 3×3×3 k-mesh, spin-polarised): 80 s on 16 vCPUs (AMD EPYC).", "Together these used 2.7 vCPU-hours.", "Its runs, timed or not, include those on the perfect crystal, but not any shared ones behind its elements' energies and its competing phases."]}}